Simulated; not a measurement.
{"formula": "HfTiO4", "space_group": "I4_1md", "property": "lattice thermal conductivity", "of": {"temperature_K": 300}, "method": {"name": "harmonic phonons by finite displacements in r²SCAN", "program": "Our DFT code for the forces and phonopy 4.13 for the interpolation, with our own scripts for the force constants and sums", "known_error": "In our tests of r²SCAN, 11 of 136 crystals with a measured structure had an imaginary mode, and in 7 crystals whose lowest mode was at 20i to 73i cm⁻¹, VASP's lay within 9 cm⁻¹ of it."}, "notes": ["Wavevectors q are in the reciprocal axes of the conventional cell.", "The values leave out spin–orbit coupling.", "The remaining notes are on the crystal's structure and ground state.", "The gap in r²SCAN is typically 20 to 30% too narrow, by our tests."], "structure": {"cell": {"a": 6.678, "c": 6.177}, "sites": [["Hf", "4a", 0, 0, 0], ["Ti", "4a", 0, 0, 0.4995], ["O", "8b", 0, 0.1923, 0.2641], ["O", "8b", 0, 0.1966, 0.7374]], "relaxed_in": "r²SCAN", "starting_structure": "a calculated one from the Alexandria database"}, "values": {"conductivity_W_per_m_K": null}, "ground_state": {"method": "r²SCAN", "program": "our DFT code", "energy_above_hull_meV_per_atom": 50, "magnetic_order": "none"}, "notes_on_the_results": {"notes": ["No conductivity was calculated, since the Boltzmann equation needs every phonon to be real.", "There are imaginary modes at 1 of the 4 wavevectors that were calculated. The lowest calculated mode is 54i cm⁻¹ at q = (1/2, 0, 1/2). It has 73% of its kinetic energy on Ti and 25% on Hf, and moves the atoms mostly perpendicular to c. Ti moves furthest. So the crystal would distort at 0 K, unless zero-point motion prevents it. Heat can make such a structure stable, which harmonic phonons can't show. The interpolation between the waves goes down to 70i cm⁻¹, which may be its own error.", "The remaining notes are on the crystal's structure and ground state.", "Another structure of this formula, one from the Materials Project in space group P1, lies 21 meV per atom below the crystal."]}, "run_times": {"this_property": ["Our DFT code, r²SCAN single point, 13 runs (12 atoms, 128 k-points): 24 to 51 s each on 4 vCPUs (AMD EPYC), summing to 7.9 min.", "Our DFT code, r²SCAN single point, 37 runs (24 atoms, 64 k-points): 17 to 55 s each on 16 vCPUs (AMD EPYC), summing to 14 min.", "Our DFT code, r²SCAN DFPT permittivity and Born charges with their ground state (12 atoms, 5×5×5 k-mesh, further k-points of its own for the field's response): 12 s on 16 vCPUs (AMD EPYC).", "phonopy, phonon spectrum and thermal properties from given force constants (12 atoms): 3 s on 4 vCPUs (AMD EPYC).", "phonopy, phonon density of states from given force constants (12 atoms): 2 s on 4 vCPUs (AMD EPYC).", "Together these used 4.4 vCPU-hours."]}}